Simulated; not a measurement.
{"material": "Pm-3m NdB₆(111) on Im-3m Li(110)", "family": "joints between two conductors", "design": {"substrate": "Li", "film": "NdB6", "fit": 1}, "method": "One abrupt interface between two stoichiometric slabs in vacuum, at 0 K, with the film strained to the substrate. Indices are on the axes of each space group's standard setting. Each crystal was relaxed beforehand in r²SCAN+rVV10 in VASP. The learned potential PET-MAD ranked its faces and endings, and with D3 chose the arrangement, and but for magnetic metals and some other magnets set the film's thinning and inner displacements and each slab's far face, which DFT holds as they are. r²SCAN+rVV10 in our DFT code (PAW, 480 eV, dipole correction) relaxed up to 6 Å on each side of the interface, and the same atoms of each slab alone, for up to three pairs of endings. The values are those of the pair with the highest work of separation less the cost of its two cuts, which is the potential's less what the bare slabs gain in DFT.", "check_against_measurements": {"summary": "The works were compared with published values for 30 pairs. The 6 pairs of solid elements, whose values rest on estimated surface energies, were 0.27 J/m² off (root mean square), but the 24 of a metal on a carbide, nitride or boride, mostly measured as liquid drops and then raised by 28% (the median by which the solid metals' calculated surface energies exceed their liquids' measured surface tensions), were 1.3 J/m² too high on average, and their differences hardly beat predicting none (1.15 against 1.26 J/m²). The work functions of 41 faces, nearly all of elements, were 0.31 eV off, and 0.11 eV too low on average. Works between other compounds, and the distance, are unchecked. About a fifth of the library was added after this comparison: most of its magnets, ordered alloys and semimetals, every crystal of over 24 atoms, and those with Pr, Nd or a noble gas.", "properties": {"work of separation": {"bar": "missed, with an error in a change of 1.18 J/m², against a bar of 0.45 and 1.44 for predicting no change", "least_change_taken_as_resolved": "1.45 J/m²"}, "contact potential": {"bar": "missed, with an error in a change of 0.41 eV, against a bar of 0.30 and 0.82 for predicting no change", "least_change_taken_as_resolved": "0.45 eV"}}}, "warnings": ["The 4f electrons of Nd are held in the core, as for a trivalent atom, by pslibrary's PAW files with an added f projector that was set by agreement with VASP.", "Nothing tests how far the two crystals would react in time, or whether this interface could be grown. Other faces, endings or oxygen contents can give very different values."], "caution": "Some of these results are doubtful; see the notes after them.", "substrate": {"formula": "Li", "space_group": "Im-3m", "lattice_lengths_A": [3.474, 3.474, 3.474], "face": "(110)", "cells_in_the_ending": 1, "outer_planes_before_relaxing": "Li, Li at 2.5 Å", "bare_work_function_eV": 3.25}, "film": {"formula": "NdB6", "space_group": "Pm-3m", "lattice_lengths_A": [4.124, 4.124, 4.124], "face": "(111)", "cells_in_the_ending": 1, "outer_planes_before_relaxing": "B₃, Nd at 0.5 Å, B₃ at 1.0 Å, B₃ at 2.4 Å", "on_the_relaxed_bare_face": "each element's outermost atom lies at a depth of 0.0 Å for B and 0.6 Å for Nd", "note": "The lattice lengths are the unstrained crystal's, and the bare levels the strained film's.", "bare_work_function_eV": 4.19}, "fit": "3 cells of NdB₆(111) on 10 of Li(110), with [10-1] along [1-13], in 85.3 Å² and 155 atoms; the film is strained by −0.7% and −2.7% in the plane and +1.3% along its normal", "values": {"work_of_separation_J_per_m2": 1.53, "shortest_distance_across_A": 2.23, "contact_potential_eV": 0.93}, "standard_errors": {}, "definitions": {"work_of_separation_J_per_m2": "The energy to part the interface into two relaxed slabs, with the film still strained.", "shortest_distance_across_A": "The shortest distance between an atom of the substrate and one of the film.", "contact_potential_eV": "The film's work function less the substrate's, on the bare faces that join."}, "search": ["the learned potential PET-MAD, with D3's dispersion, relaxed 32 placings, and has a work of separation of 1.64 J/m² for this one", "NdB₆ ends, before relaxing and in one cell of its face, in B₃, Nd at 0.5 Å, B₃ at 1.0 Å, B₃ at 2.4 Å", "the potential has no spin, and was given La in place of Nd"], "other_endings": [], "bonding": "shortest distance across 2.23 Å (B–Li, the film's atom first); contacts within 1.17 times their covalent radii and 0.7 Å of both atoms' shortest: B–Li 25.8 per nm² at 2.23–2.48 Å", "structure": {"cell_A": [[1.003, 5.673, 0.0], [-15.042, 0.0, 0.0], [0.0, 0.0, 35.84]], "symbols": "Li Li Li Li Li Li Li Li Li Li Li Li Li Li Li Li Li Li Li Li Li Li Li Li Li Li Li Li Li Li Li Li Li Li Li Li Li Li Li Li Li Li Li Li Li Li Li Li Li Li B B B Nd B B B B B B Nd B B B B B B Nd B B B B B B Nd B B B B B B Nd B B B B B B Nd B B B B B B Nd B B B B B B Nd B B B B B B Nd B B B B B B Nd B B B B B B Nd B B B B B B Nd B B B B B B Nd B B B B B B Nd B B B B B B Nd B B B", "substrate_atoms": 50, "positions_from_the_learned_potential_A": [[-12.04, 0.02, 6.82], [-11.03, 1.42, 9.18], [-12.03, -0.0, 11.6], [-10.96, 1.34, 13.75], [-12.22, 0.9, 16.36], [-13.05, 2.85, 6.82], [-12.03, 4.26, 9.18], [-13.04, 2.84, 11.6], [-12.06, 4.06, 14.34], [-11.85, 3.87, 17.41], [-9.03, 0.02, 6.82], [-8.02, 1.42, 9.18], [-8.02, 5.67, 11.6], [-8.0, 1.56, 14.02], [-7.5, 0.04, 17.35], [-10.04, 2.85, 6.82], [-9.02, 4.26, 9.18], [-10.03, 2.84, 11.6], [-9.05, 4.4, 15.07], [-9.77, 1.68, 16.38], [-6.03, 0.02, 6.82], [-5.01, 1.42, 9.18], [-6.02, -0.0, 11.6], [-4.92, 1.22, 14.36], [-4.36, 3.57, 16.35], [-7.03, 2.85, 6.82], [-6.01, 4.26, 9.18], [-7.02, 2.84, 11.6], [-6.13, 4.36, 14.02], [-6.78, 2.68, 16.4], [-3.02, 0.02, 6.82], [-2.0, 1.42, 9.18], [-3.01, -0.0, 11.6], [-1.85, 1.52, 14.32], [-1.6, 4.87, 16.31], [-4.02, 2.85, 6.82], [-3.0, 4.26, 9.18], [-4.01, 2.84, 11.6], [-3.0, 4.14, 13.88], [-2.16, 2.03, 17.41], [-0.01, 0.02, 6.82], [-14.03, 1.42, 9.18], [0.0, 0.0, 11.6], [-13.94, 1.31, 13.95], [-0.04, 0.0, 16.36], [-1.01, 2.85, 6.82], [0.0, 4.26, 9.18], [-1.0, 2.84, 11.6], [0.01, 4.29, 13.76], [0.46, 2.99, 16.34], [-2.97, 4.27, 29.02], [0.16, 1.53, 29.01], [-3.69, 0.17, 29.02], [-0.06, 4.52, 28.59], [-2.5, 2.93, 28.24], [-1.21, 1.82, 28.22], [-2.81, 1.26, 28.22], [-1.85, 1.07, 26.74], [-3.15, 2.19, 26.75], [-1.54, 2.77, 26.75], [-13.99, 1.39, 26.22], [-0.4, 5.49, 25.75], [-14.12, 4.36, 25.75], [-0.71, 3.78, 25.74], [0.27, 3.6, 24.3], [-1.04, 4.73, 24.3], [0.58, 5.3, 24.3], [-2.18, 2.03, 23.78], [-14.33, 2.35, 23.3], [-2.32, 5.0, 23.28], [-14.64, 0.64, 23.29], [-2.96, 4.24, 21.85], [0.07, 1.59, 21.86], [-3.66, 0.28, 21.86], [-0.07, 4.57, 21.17], [-2.52, 2.99, 20.85], [-1.21, 1.86, 20.85], [-2.83, 1.29, 20.85], [-1.84, 1.09, 19.4], [-3.16, 2.23, 19.39], [-1.53, 2.82, 19.39], [-3.31, 5.21, 19.04], [-0.39, 5.5, 18.41], [-14.17, 4.39, 18.41], [-0.71, 3.85, 18.4], [-13.67, 0.49, 29.02], [-9.54, 3.42, 29.01], [-13.38, 2.06, 29.02], [-10.76, 0.74, 28.59], [-12.2, 4.82, 28.24], [-10.91, 3.71, 28.22], [-12.5, 3.15, 28.22], [-11.54, 2.96, 26.74], [-12.84, 4.09, 26.75], [-11.23, 4.66, 26.75], [-8.64, 3.28, 26.22], [-11.1, 1.71, 25.75], [-9.78, 0.57, 25.75], [-10.41, 5.67, 25.74], [-9.42, 5.49, 24.3], [-11.74, 0.95, 24.3], [-10.12, 1.52, 24.3], [-11.87, 3.92, 23.78], [-8.98, 4.24, 23.29], [-13.01, 1.21, 23.29], [-9.29, 2.53, 23.28], [-13.66, 0.46, 21.86], [-9.63, 3.48, 21.86], [-13.35, 2.17, 21.86], [-10.76, 0.78, 21.22], [-12.22, 4.88, 20.85], [-10.91, 3.75, 20.86], [-12.53, 3.18, 20.86], [-11.55, 2.98, 19.41], [-12.88, 4.12, 19.4], [-11.24, 4.69, 19.4], [-14.0, 1.4, 19.07], [-11.1, 1.71, 18.44], [-9.85, 0.62, 18.48], [-11.4, 0.08, 18.47], [-8.32, 2.38, 29.02], [-4.19, 5.31, 29.01], [-8.03, 3.95, 29.02], [-5.41, 2.63, 28.59], [-7.85, 1.04, 28.24], [-5.56, 5.61, 28.22], [-7.15, 5.04, 28.22], [-6.19, 4.86, 26.74], [-8.5, 0.3, 26.75], [-6.89, 0.87, 26.75], [-3.29, 5.17, 26.22], [-5.75, 3.6, 25.75], [-4.43, 2.46, 25.75], [-6.06, 1.89, 25.74], [-5.08, 1.7, 24.3], [-6.39, 2.84, 24.3], [-4.77, 3.41, 24.3], [-7.53, 0.14, 23.78], [-4.64, 0.46, 23.29], [-7.66, 3.1, 23.28], [-3.94, 4.42, 23.28], [-8.31, 2.35, 21.84], [-4.28, 5.37, 21.85], [-8.0, 4.06, 21.85], [-5.42, 2.68, 21.22], [-7.87, 1.1, 20.84], [-5.56, 5.64, 20.85], [-7.18, 5.06, 20.85], [-6.2, 4.87, 19.39], [-8.52, 0.34, 19.38], [-6.89, 0.91, 19.39], [-8.66, 3.33, 19.01], [-5.74, 3.61, 18.42], [-4.49, 2.51, 18.47], [-6.03, 1.97, 18.48]], "relaxed_positions_A": [[-12.04, 0.02, 6.82], [-11.03, 1.42, 9.18], [-12.03, 0.0, 11.6], [-10.98, 1.39, 13.77], [-12.2, 0.88, 16.38], [-13.05, 2.85, 6.82], [-12.03, 4.26, 9.18], [-13.04, 2.84, 11.6], [-12.09, 4.1, 14.37], [-11.85, 3.85, 17.38], [-9.03, 0.02, 6.82], [-8.02, 1.42, 9.18], [-8.02, 5.67, 11.6], [-8.0, 1.54, 14.03], [-7.51, 0.0, 17.33], [-10.04, 2.85, 6.82], [-9.02, 4.26, 9.18], [-10.03, 2.84, 11.6], [-9.06, 4.35, 14.92], [-9.76, 1.65, 16.4], [-6.03, 0.02, 6.82], [-5.01, 1.42, 9.18], [-6.02, 0.0, 11.6], [-4.91, 1.24, 14.32], [-4.38, 3.56, 16.38], [-7.03, 2.85, 6.82], [-6.01, 4.26, 9.18], [-7.02, 2.84, 11.6], [-6.11, 4.37, 14.06], [-6.77, 2.65, 16.42], [-3.02, 0.02, 6.82], [-2.0, 1.42, 9.18], [-3.01, 0.0, 11.6], [-1.84, 1.53, 14.35], [-1.61, 4.91, 16.34], [-4.02, 2.85, 6.82], [-3.0, 4.26, 9.18], [-4.01, 2.84, 11.6], [-3.0, 4.14, 13.9], [-2.16, 2.03, 17.39], [-0.01, 0.02, 6.82], [-14.03, 1.42, 9.18], [0.0, 0.0, 11.6], [-13.95, 1.34, 13.98], [-0.05, 0.0, 16.38], [-1.01, 2.85, 6.82], [0.0, 4.26, 9.18], [-1.0, 2.84, 11.6], [-0.01, 4.3, 13.78], [0.45, 3.02, 16.35], [-2.97, 4.26, 29.0], [0.16, 1.52, 28.99], [-3.68, 0.16, 29.0], [-0.06, 4.51, 28.57], [-2.5, 2.92, 28.22], [-1.21, 1.81, 28.2], [-2.8, 1.25, 28.2], [-1.84, 1.06, 26.72], [-3.14, 2.18, 26.73], [-1.53, 2.75, 26.73], [-13.98, 1.37, 26.2], [-0.39, 5.48, 25.73], [-14.12, 4.34, 25.72], [-0.71, 3.77, 25.72], [0.28, 3.58, 24.28], [-1.04, 4.72, 24.28], [0.59, 5.29, 24.28], [-2.17, 2.02, 23.75], [-14.32, 2.34, 23.29], [-2.31, 4.99, 23.28], [-14.64, 0.63, 23.28], [-2.96, 4.24, 21.84], [0.06, 1.59, 21.86], [-3.65, 0.28, 21.86], [-0.08, 4.58, 21.16], [-2.52, 3.0, 20.85], [-1.2, 1.86, 20.85], [-2.82, 1.29, 20.86], [-1.84, 1.08, 19.41], [-3.17, 2.24, 19.41], [-1.53, 2.83, 19.4], [-3.32, 5.24, 19.08], [-0.4, 5.51, 18.39], [-14.17, 4.39, 18.4], [-0.71, 3.86, 18.39], [-13.66, 0.47, 29.0], [-9.53, 3.41, 28.99], [-13.37, 2.05, 29.0], [-10.75, 0.73, 28.57], [-12.19, 4.81, 28.22], [-10.9, 3.7, 28.2], [-12.49, 3.14, 28.2], [-11.53, 2.95, 26.72], [-12.84, 4.07, 26.73], [-11.23, 4.64, 26.73], [-8.63, 3.26, 26.2], [-11.09, 1.7, 25.73], [-9.77, 0.56, 25.72], [-10.4, 5.66, 25.72], [-9.42, 5.47, 24.28], [-11.73, 0.94, 24.28], [-10.11, 1.51, 24.28], [-11.87, 3.91, 23.75], [-8.98, 4.23, 23.29], [-13.01, 1.2, 23.28], [-9.29, 2.52, 23.28], [-13.66, 0.45, 21.85], [-9.63, 3.48, 21.86], [-13.34, 2.16, 21.86], [-10.77, 0.79, 21.21], [-12.22, 4.88, 20.85], [-10.91, 3.74, 20.86], [-12.53, 3.17, 20.86], [-11.55, 2.97, 19.41], [-12.9, 4.12, 19.41], [-11.24, 4.7, 19.41], [-13.99, 1.39, 19.11], [-11.11, 1.71, 18.42], [-9.85, 0.62, 18.48], [-11.4, 0.07, 18.46], [-8.32, 2.37, 29.0], [-4.18, 5.3, 28.99], [-8.02, 3.94, 29.0], [-5.4, 2.62, 28.57], [-7.84, 1.03, 28.22], [-5.55, 5.59, 28.2], [-7.15, 5.03, 28.2], [-6.18, 4.84, 26.72], [-8.49, 0.29, 26.73], [-6.88, 0.86, 26.73], [-3.28, 5.16, 26.2], [-5.74, 3.59, 25.73], [-4.42, 2.45, 25.72], [-6.05, 1.88, 25.72], [-5.07, 1.69, 24.28], [-6.38, 2.83, 24.28], [-4.76, 3.4, 24.28], [-7.52, 0.13, 23.75], [-4.63, 0.45, 23.29], [-7.66, 3.1, 23.28], [-3.94, 4.41, 23.28], [-8.31, 2.34, 21.84], [-4.28, 5.37, 21.85], [-8.0, 4.06, 21.86], [-5.42, 2.69, 21.21], [-7.87, 1.1, 20.85], [-5.56, 5.63, 20.86], [-7.18, 5.06, 20.85], [-6.2, 4.86, 19.4], [-8.53, 0.34, 19.41], [-6.89, 0.92, 19.41], [-8.67, 3.34, 19.05], [-5.75, 3.61, 18.41], [-4.49, 2.51, 18.48], [-6.03, 1.96, 18.5]], "largest_force_eV_per_A": 0.076}, "notes_on_the_results": {"warnings": ["The joined cell has rearranged, moving an atom of Li in Li by 2.2 Å, and another search could end elsewhere."]}, "run_times": ["structure search with the learned potential PET-MAD and D3 (155 atoms): 319 s on 16 vCPUs (AMD EPYC).", "r²SCAN+rVV10 relaxation of a slab in our DFT code, 2 runs (105 to 155 atoms): 108 to 169 s each on 16 vCPUs (AMD EPYC).", "r²SCAN+rVV10 single point of a slab in our DFT code, 3 runs (50 to 155 atoms): 14 to 95 s each on 16 vCPUs (AMD EPYC).", "r²SCAN+rVV10 relaxation of a slab in our DFT code (50 atoms): 32 s on 16 vCPUs (AMD EPYC)."]}